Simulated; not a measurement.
{"film": "amorphous InGaZnO₄ of low density (5.24 g/cm³)", "defect": "one H in an oxygen vacancy", "method": "Plane-wave PAW DFT in VASP 6.6.1, with the potentials In_d, Ga_d_GW, Zn, O and H, at 450 eV, in a periodic amorphous cell of about 72 metal atoms, made self-consistent at the one k-point (¼, ¼, ¼). Each run begins with a rough one in PBEsol, which in a charged cell gives a BRMIX warning, as it starts from neutral atoms. Every run is a single point at a structure that r²SCAN relaxed in our DFT code, in a cell that a learned potential had quenched. A defect's structure is a minimum from a search about one site. It needn't be the lowest there, nor its charge the stable one. The cell has one defect for about 100 O, and a uniform background cancels any charge. Its O are matched to the perfect film's by the least movement, which also names any vacant site, and a distance from the defect is from the nearest of that site and its H. r²SCAN and LAK are meta-GGAs, and HSE06 is a screened hybrid. A hyperfine coupling, as ESR or ENDOR sees it, is between the cell's one unpaired electron and a nucleus, with the atoms at rest, scalar relativity and no spin–orbit coupling. It has an isotropic (Fermi contact) part and a dipolar one, and its principal values include both. The core's polarisation is included for O, and left out for the metals. The nuclear g-factors are 5.586 for ¹H, −0.758 for ¹⁷O, 1.231 for ¹¹⁵In, 1.344 for ⁶⁹Ga and 0.350 for ⁶⁷Zn, from PySCF's table. An atom's spin is that within its own sphere, so the atoms' spins add up to less than one, and H's small sphere holds only about 37% of a neutral H atom's. The spread is the share of the atoms over which the spin lies, by the participation ratio of their spins' sizes. The pattern's standard deviation is that in field of all the ESR lines together, resolved splittings included, from the couplings of all the cell's In, Ga and H, taken as those isotopes, over all directions, at a g of 2 and in a much greater field. It isn't one line's width, and where one nucleus gives most of it, ESR may see separate lines. In, Ga and Zn count as bonded to O within 2.65, 2.35 and 2.5 Å, and to H within 2.45, 2.2 and 2.25, and H to O within 1.3.", "film's_making": "The film is modelled by 8 cubic, periodic and stoichiometric cells of 168 atoms, with no surface and no hydrogen of their own. A learned potential cooled each from a melt, at 10 K/ps from 1,900 to 700 K, in a swollen box that it then released, which left it less dense, with wider voids. r²SCAN relaxed the cells to zero pressure, though a cube keeps a shear stress of about 1 GPa, and aged them: it put a vacancy (neutral, and +2) or a proton at each O, or a hydride beside each metal atom, relaxed, undid that and relaxed again, and kept any form that was over 0.04 eV lower with no O–O or metal–metal bond. A wider search can still find lower ones. A sputtered or ALD film isn't made so, and its structure may differ.", "known_errors": "Such a form is almost never the stable one, and many sites have none. Of about 2,100, 99% lay over the mean of the two neighbouring charges in HSE06, and a neutral H atom by 1.7 to 3.2 eV. In eight small radicals in r²SCAN, each element's largest principal values were on average within 3% of those of PySCF with all electrons. In another, whose spin lies in a p orbital of O, r²SCAN's isotropic part there was 50% too large, and HSE06's 4%. At a Zn with spin in its d shell, the core's term that is left out can exceed the isotropic coupling. In six defects' cells in r²SCAN, four k-points moved the largest isotropic coupling by at most 3%, though in three the gap closed, so a larger cell, which wasn't tried, might not hold the electron so. LAK's and HSE06's values are at r²SCAN's structure, and would differ at their own. No second code has repeated a film.", "lab_check": "Against the largest principal values at ten nuclei, of interstitial Zn in ZnSe, H in CaF₂, muonium in MgO and the radicals ZnH, GaO and InO, HSE06's median miss was 5%, with eight within 30%, which passes our bars of 15% and three quarters. r²SCAN's was 5%, and LAK's 6%. But the only Ga and In among them, in GaO and InO, were 46 and 68% too small in HSE06, 30 and 44% in r²SCAN, and 10 and 12% in LAK. We found no measured coupling of a vacancy, or in a film.", "series": "Hyperfine couplings: single H atoms in oxygen vacancies in amorphous InGaZnO₄ of low density (5.24 g/cm³)", "cell": {"name": "cell 5, site 151", "atoms_with_no_defect": "In24 Ga24 Zn24 O96", "side_Å": 13.19, "film's_density_g/cm³": 5.24}, "charge": "0", "hydrogen_is": "H on metal", "metals_about_the_vacant_site_in_the_perfect_film": "Ga2Zn", "atoms_within_4_Å_of_the_defect_or_described_below,_by_their_numbers_in_this_cell,_xyz_in_Å": "the vacant site: 0.92 0.55 0.05; H 167: 0.00 0.00 0.00; Ga 25: -0.66 0.94 -1.11; Ga 42: 1.60 0.79 1.72; Zn 70: 2.33 0.90 -1.78; O 94: 0.85 2.10 -1.73; O 76: -1.28 2.51 -0.28; O 111: -2.48 0.35 -1.45; O 137: -0.53 -0.14 -2.84; O 102: 0.44 -2.84 0.64; O 96: 0.19 0.72 3.05; O 100: 2.29 -0.90 -2.31; O 79: -1.25 -1.50 2.47; O 108: 2.31 -0.80 2.54; In 23: -1.98 0.46 2.60; Ga 47: -1.36 -2.78 1.19; O 131: 3.26 1.72 2.17; In 15: -1.97 -1.72 -2.15; In 10: 0.26 3.89 -0.19; O 157: 0.81 3.44 1.90; O 153: 3.92 1.70 -1.24; O 159: -2.33 -2.62 -0.35; O 163: 4.18 -0.79 0.27; Ga 44: 0.82 -1.31 -3.35; O 161: -0.05 -2.84 -2.63; In 9: 4.72 1.41 0.63; In 8: 3.61 -2.09 -1.28; In 5: 3.71 0.49 4.05; In 22: 0.62 -1.41 3.70", "about_this_form": ["In r²SCAN this form's highest filled level lies over the conduction edge or within 0.3 eV of it, so in a larger cell the band may take its electrons."], "electrons": "one more than O²⁻, OH⁻, H⁻ and H₂ need", "spin's_spread": {"r²SCAN": 0.025, "LAK": 0.024, "HSE06": 0.022}, "atom_with_the_most_spin_in_its_sphere": {"r²SCAN": "Ga 42", "LAK": "Ga 42", "HSE06": "Ga 42"}, "nuclei,_which_are_any_H_and_the_atoms_with_the_most_spin_or_contact_density": [{"nucleus": "¹H of atom 167", "neighbours_(and_how_many_O_each_metal_has)": "Ga at 1.59 Å (4 O); nearest O at 2.83 and 2.85 Å", "spin_in_s,_p_and_d": {"r²SCAN": "0.017 0.002 0.000", "LAK": "0.016 0.002 0.000", "HSE06": "0.015 0.002 0.000"}, "isotropic_coupling_MHz": {"r²SCAN": 67.3, "LAK": 63.4, "HSE06": 58.7}, "principal_values_MHz": {"r²SCAN": [60.6, 62.2, 79.0], "LAK": [56.5, 58.2, 75.6], "HSE06": [51.5, 53.4, 71.2]}}, {"nucleus": "⁶⁹Ga of atom 42", "neighbours": "O at 1.92, 1.94 and 1.96 Å; nearest metal Zn at 3.09 Å", "from_the_defect_Å": 1.81, "in_the_perfect_film": "O at 1.84, 1.93, 1.93, 2.06 and 2.13 Å; nearest metal Zn at 2.94 Å", "moved_from_there_Å": 0.3, "spin_in_s,_p_and_d": {"r²SCAN": "0.200 0.110 -0.003", "LAK": "0.213 0.112 -0.005", "HSE06": "0.213 0.110 0.001"}, "isotropic_coupling_MHz": {"r²SCAN": 3969, "LAK": 4316, "HSE06": 4183}, "principal_values_MHz": {"r²SCAN": [3903, 3906, 4097], "LAK": [4243, 4246, 4458], "HSE06": [4114, 4117, 4317]}}, {"nucleus": "¹⁷O of atom 131", "neighbours_(and_how_many_O_each_metal_has)": "Ga at 1.96 Å (3 O), In at 2.15 Å (5 O), In at 2.29 Å (6 O), In at 2.33 Å (6 O)", "from_the_defect_Å": 3.37, "in_the_perfect_film": "Ga at 1.93 Å (5 O), In at 2.15 Å (5 O), In at 2.29 Å (6 O), In at 2.33 Å (6 O)", "moved_from_there_Å": 0.1, "spin_in_s,_p_and_d": {"r²SCAN": "0.009 0.059 0.000", "LAK": "0.009 0.063 0.000", "HSE06": "0.010 0.059 0.000"}, "isotropic_coupling_MHz": {"r²SCAN": -82, "LAK": -81, "HSE06": -87}, "principal_values_MHz": {"r²SCAN": [-70, -71, -106], "LAK": [-69, -70, -104], "HSE06": [-75, -75, -112]}}, {"nucleus": "⁶⁹Ga of atom 25", "neighbours": "O at 1.88, 1.94, 2.00 and 2.04 Å; H at 1.59 Å; nearest metal Zn at 3.06 Å", "from_the_defect_Å": 1.59, "in_the_perfect_film": "O at 1.81, 1.84, 1.85 and 1.91 Å; nearest metal Zn at 2.95 Å", "moved_from_there_Å": 0.26, "spin_in_s,_p_and_d": {"r²SCAN": "0.015 0.019 0.003", "LAK": "0.016 0.020 0.003", "HSE06": "0.015 0.018 0.003"}, "isotropic_coupling_MHz": {"r²SCAN": 285, "LAK": 302, "HSE06": 287}, "principal_values_MHz": {"r²SCAN": [272, 272, 311], "LAK": [288, 288, 329], "HSE06": [274, 275, 313]}}, {"nucleus": "¹⁷O of atom 96", "neighbours_(and_how_many_O_each_metal_has)": "Zn at 1.93 Å (4 O), Ga at 1.94 Å (3 O), In at 2.23 Å (5 O), In at 2.27 Å (6 O)", "from_the_defect_Å": 3.09, "in_the_perfect_film": "Ga at 1.93 Å (5 O), Zn at 1.94 Å (4 O), In at 2.19 Å (5 O), In at 2.26 Å (5 O)", "moved_from_there_Å": 0.14, "spin_in_s,_p_and_d": {"r²SCAN": "0.005 0.030 0.000", "LAK": "0.005 0.033 0.000", "HSE06": "0.005 0.031 0.000"}, "isotropic_coupling_MHz": {"r²SCAN": -44.7, "LAK": -45.5, "HSE06": -47.6}, "principal_values_MHz": {"r²SCAN": [-38.3, -38.4, -57.5], "LAK": [-38.9, -39.0, -58.7], "HSE06": [-40.7, -40.8, -61.2]}}, {"nucleus": "¹¹⁵In of atom 5", "neighbours": "O at 2.09, 2.10, 2.15, 2.29, 2.29 and 2.43 Å; nearest metal Zn at 2.98 Å", "from_the_defect_Å": 4.87, "in_the_perfect_film": "O at 2.09, 2.11, 2.17, 2.26, 2.30 and 2.33 Å; nearest metal Zn at 2.98 Å", "moved_from_there_Å": 0.09, "spin_in_s,_p_and_d": {"r²SCAN": "0.004 0.002 0.001", "LAK": "0.003 0.001 0.000", "HSE06": "0.004 0.002 0.000"}, "isotropic_coupling_MHz": {"r²SCAN": 120, "LAK": 92, "HSE06": 105}, "principal_values_MHz": {"r²SCAN": [117, 117, 124], "LAK": [89, 89, 96], "HSE06": [103, 103, 111]}}, {"nucleus": "¹¹⁵In of atom 22", "neighbours": "O at 2.06, 2.12, 2.13, 2.24, 2.27 and 2.60 Å; nearest metal Ga at 3.11 Å", "from_the_defect_Å": 4.0, "in_the_perfect_film": "O at 2.07, 2.11, 2.12, 2.20 and 2.26 Å; nearest metal Ga at 3.19 Å", "moved_from_there_Å": 0.11, "spin_in_s,_p_and_d": {"r²SCAN": "0.003 0.000 0.000", "LAK": "0.002 0.000 0.000", "HSE06": "0.003 0.000 0.000"}, "isotropic_coupling_MHz": {"r²SCAN": 81.9, "LAK": 59.4, "HSE06": 74.5}, "principal_values_MHz": {"r²SCAN": [80.9, 81.2, 83.6], "LAK": [58.5, 58.8, 61.0], "HSE06": [73.5, 73.7, 76.4]}}], "ESR_pattern's_standard_deviation_mT": {"whole": {"r²SCAN": 160.1, "LAK": 173.4, "HSE06": 168.3}, "without_the_nucleus_that_adds_most": {"r²SCAN": 22.5, "LAK": 18.4, "HSE06": 19.5}}, "run_times": ["r²SCAN single point with spin, and hyperfine couplings, in VASP (168 atoms): 1,694 s on 16 vCPUs (Intel Xeon).", "LAK single point with spin, and hyperfine couplings, in VASP (168 atoms): 2,455 s on 16 vCPUs (Intel Xeon).", "HSE06 single point with spin, and hyperfine couplings, in VASP (168 atoms): 4,832 s on 32 vCPUs (AMD EPYC)."]}